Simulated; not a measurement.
{"series": "Defects on C's site in diamond, at a charge of +1, as scatterers of heat", "what_changes": "the guest", "about": "These values are gathered from the members' own records, and the series may have further members that aren't given here. A pair of members is compared in the methods that have both. The methods disagree on it if two put it in opposite orders, each by more than any stated margin, and it's otherwise too close to tell if one is within that margin. Signs are counted likewise. A percentage is null where the mean size is within the margin. Agreement between methods doesn't show that they're right.", "quantities": [{"quantity": "the thermal resistivity that 1e20 defects per cm³ add at 300 K, in m K/kW", "methods_and_checks": ["Each value is from VASP's force constants in that method, our T-matrix for one defect, and phono3py's Boltzmann equation, with our own sum over the three lowest branches. HSE06 and PBEsol take part of their force constants from r²SCAN, so the three aren't independent. Scattering by free carriers is left out, and for dopants that give them the measured added resistivity is typically four times r²SCAN's. For other impurities r²SCAN's is typically off by a factor of 1.6, either way. Both missed our pass mark of 1.5. Defects nearly always lower the conductivity, so the tally of signs says little here."], "members": [{"member": "H", "note": "In r²SCAN the guest has moved 0.6 Å off the site of the C that it replaces, so it isn't a plain substitution.", "r²SCAN": 1.17, "HSE06": 1.08, "PBEsol": 1.15}, {"member": "Li", "note": "It's rough in every method, for a reason that its own record gives. In r²SCAN the guest has moved 0.5 Å off the site of the C that it replaces, so it isn't a plain substitution.", "r²SCAN": 1.24, "HSE06": 1.12, "PBEsol": 1.3}, {"member": "Be", "r²SCAN": 0.781, "HSE06": 0.698, "PBEsol": 0.764}, {"member": "N", "r²SCAN": 0.133, "HSE06": 0.0883, "PBEsol": 0.109}, {"member": "O", "r²SCAN": 0.823, "HSE06": 0.691, "PBEsol": 0.829}, {"member": "F", "r²SCAN": 1.22, "HSE06": 1.2, "PBEsol": 1.16}, {"member": "Na", "note": "It's rough in every method, for a reason that its own record gives.", "r²SCAN": 1.47, "HSE06": 1.34, "PBEsol": 1.47}, {"member": "Mg", "r²SCAN": 1.28, "HSE06": 1.19, "PBEsol": 1.28}, {"member": "Al", "note": "It's rough in every method, for a reason that its own record gives.", "r²SCAN": 1.26, "HSE06": 1.14, "PBEsol": 1.25}, {"member": "S", "note": "It's rough in HSE06 and PBEsol, for a reason that its own record gives.", "r²SCAN": 1.37, "HSE06": 1.24, "PBEsol": 1.58}, {"member": "Cl", "note": "It's rough in PBEsol, for a reason that its own record gives.", "r²SCAN": 1.79, "HSE06": 1.65, "PBEsol": 1.88}, {"member": "K", "r²SCAN": 1.59, "HSE06": 1.46}, {"member": "Sc", "note": "It's rough in r²SCAN and HSE06, for a reason that its own record gives.", "r²SCAN": 1.79, "HSE06": 1.63}, {"member": "V", "note": "In r²SCAN the guest has moved 0.5 Å off the site of the C that it replaces, so it isn't a plain substitution.", "r²SCAN": 1.48, "HSE06": 1.31, "PBEsol": 1.46}, {"member": "Cr", "note": "It's rough in r²SCAN, for a reason that its own record gives.", "r²SCAN": 1.78}, {"member": "Mn", "r²SCAN": 1.39, "HSE06": 1.29, "PBEsol": 1.42}, {"member": "Fe", "r²SCAN": 1.3}, {"member": "Co", "r²SCAN": 1.24, "HSE06": 1.14, "PBEsol": 1.24}, {"member": "Ni", "note": "It's rough in r²SCAN and HSE06, for a reason that its own record gives.", "r²SCAN": 2.76, "HSE06": 2.68}, {"member": "Zn", "r²SCAN": 1.35, "HSE06": 1.24, "PBEsol": 1.33}, {"member": "As", "r²SCAN": 1.37, "HSE06": 1.25, "PBEsol": 1.34}, {"member": "Se", "note": "It's rough in HSE06 and PBEsol, for a reason that its own record gives.", "r²SCAN": 2.2, "HSE06": 2.01, "PBEsol": 2.32}, {"member": "Br", "note": "It's rough in HSE06 and PBEsol, for a reason that its own record gives.", "r²SCAN": 2.1, "HSE06": 1.97, "PBEsol": 1.96}, {"member": "Sr", "r²SCAN": 2.12, "HSE06": 1.89}, {"member": "Y", "note": "It's rough in r²SCAN, for a reason that its own record gives.", "r²SCAN": 2.21}, {"member": "Nb", "note": "In r²SCAN the guest has moved 0.5 Å off the site of the C that it replaces, so it isn't a plain substitution.", "r²SCAN": 2.04, "HSE06": 1.83, "PBEsol": 1.99}, {"member": "Mo", "note": "It's rough in every method, for a reason that its own record gives.", "r²SCAN": 2.48, "HSE06": 2.48, "PBEsol": 2.67}, {"member": "Ru", "note": "It's rough in r²SCAN, for a reason that its own record gives.", "r²SCAN": 1.73}, {"member": "Rh", "r²SCAN": 1.42, "HSE06": 1.32, "PBEsol": 1.41}, {"member": "Pd", "note": "It's rough in every method, for a reason that its own record gives.", "r²SCAN": 2.04, "HSE06": 1.92, "PBEsol": 2.24}, {"member": "Cd", "r²SCAN": 1.61, "HSE06": 1.49, "PBEsol": 1.63}, {"member": "In", "note": "It's rough in every method, for a reason that its own record gives.", "r²SCAN": 2.42, "HSE06": 2.21, "PBEsol": 2.4}, {"member": "Sb", "r²SCAN": 1.8, "HSE06": 1.66, "PBEsol": 1.76}, {"member": "Te", "r²SCAN": 2.45}, {"member": "I", "note": "It's rough in HSE06 and PBEsol, for a reason that its own record gives.", "r²SCAN": 2.5, "HSE06": 2.37, "PBEsol": 2.38}, {"member": "La", "r²SCAN": 2.34, "HSE06": 2.16, "PBEsol": 2.29}, {"member": "Er", "note": "It's rough in r²SCAN, for a reason that its own record gives.", "r²SCAN": 2.93}, {"member": "W", "note": "It's rough in r²SCAN and HSE06, for a reason that its own record gives.", "r²SCAN": 2.66, "HSE06": 2.37}, {"member": "Re", "r²SCAN": 2.06, "HSE06": 1.94, "PBEsol": 2.05}, {"member": "Ir", "r²SCAN": 1.68, "HSE06": 1.58, "PBEsol": 1.65}, {"member": "Pt", "note": "It's rough in every method, for a reason that its own record gives.", "r²SCAN": 2.35, "HSE06": 2.32, "PBEsol": 2.57}, {"member": "Bi", "r²SCAN": 2.06, "HSE06": 1.91, "PBEsol": 1.99}], "agreement": {"all methods": {"on_each_member's_sign": {"agree": 36, "disagree": 0}, "on_each_pair's_order": {"agree": 590, "disagree": 33, "too_close_to_tell": 7}}, "HSE06 against r²SCAN": {"on_each_member's_sign": {"agree": 36, "disagree": 0}, "on_each_pair's_order": {"agree": 607, "disagree": 15, "too_close_to_tell": 8}, "mean_difference": -0.126, "mean_absolute_difference_as_percent_of_the_mean_size": 7.4, "mean_absolute_difference_in_changes_between_members_as_percent_of_their_mean_size": 9.5}, "PBEsol against r²SCAN": {"on_each_member's_sign": {"agree": 31, "disagree": 0}, "on_each_pair's_order": {"agree": 440, "disagree": 20, "too_close_to_tell": 5}, "mean_difference": 0.0131, "mean_absolute_difference_as_percent_of_the_mean_size": 3.7, "mean_absolute_difference_in_changes_between_members_as_percent_of_their_mean_size": 15.0}}}, {"quantity": "the fall in the conductivity, as a mean over directions, at 300 K with 1e20 defects per cm³, in per cent", "methods_and_checks": ["Each value is from VASP's force constants in that method, our T-matrix for one defect, and phono3py's Boltzmann equation, with our own sum over the three lowest branches. HSE06 and PBEsol take part of their force constants from r²SCAN, so the three aren't independent. Scattering by free carriers is left out, and for dopants that give them the measured added resistivity is typically four times r²SCAN's. For other impurities r²SCAN's is typically off by a factor of 1.6, either way. Both missed our pass mark of 1.5. Defects nearly always lower the conductivity, so the tally of signs says little here."], "members": [{"member": "H", "note": "In r²SCAN the guest has moved 0.6 Å off the site of the C that it replaces, so it isn't a plain substitution.", "r²SCAN": 72.6, "HSE06": 73.1, "PBEsol": 71.8}, {"member": "Li", "note": "It's rough in every method, for a reason that its own record gives. In r²SCAN the guest has moved 0.5 Å off the site of the C that it replaces, so it isn't a plain substitution.", "r²SCAN": 73.7, "HSE06": 73.7, "PBEsol": 74.2}, {"member": "Be", "r²SCAN": 63.8, "HSE06": 63.7, "PBEsol": 62.9}, {"member": "N", "r²SCAN": 23.0, "HSE06": 18.2, "PBEsol": 19.5}, {"member": "O", "r²SCAN": 64.9, "HSE06": 63.5, "PBEsol": 64.8}, {"member": "F", "r²SCAN": 73.3, "HSE06": 75.1, "PBEsol": 72.1}, {"member": "Na", "note": "It's rough in every method, for a reason that its own record gives.", "r²SCAN": 76.8, "HSE06": 77.1, "PBEsol": 76.5}, {"member": "Mg", "r²SCAN": 74.3, "HSE06": 74.9, "PBEsol": 74.0}, {"member": "Al", "note": "It's rough in every method, for a reason that its own record gives.", "r²SCAN": 73.9, "HSE06": 74.1, "PBEsol": 73.5}, {"member": "S", "note": "It's rough in HSE06 and PBEsol, for a reason that its own record gives.", "r²SCAN": 75.5, "HSE06": 75.7, "PBEsol": 77.8}, {"member": "Cl", "note": "It's rough in PBEsol, for a reason that its own record gives.", "r²SCAN": 80.2, "HSE06": 80.5, "PBEsol": 80.7}, {"member": "K", "r²SCAN": 78.2, "HSE06": 78.6}, {"member": "Sc", "note": "It's rough in r²SCAN and HSE06, for a reason that its own record gives.", "r²SCAN": 80.1, "HSE06": 80.4}, {"member": "V", "note": "In r²SCAN the guest has moved 0.5 Å off the site of the C that it replaces, so it isn't a plain substitution.", "r²SCAN": 76.9, "HSE06": 76.7, "PBEsol": 76.4}, {"member": "Cr", "note": "It's rough in r²SCAN, for a reason that its own record gives.", "r²SCAN": 80.1}, {"member": "Mn", "r²SCAN": 75.9, "HSE06": 76.4, "PBEsol": 75.9}, {"member": "Fe", "r²SCAN": 74.6}, {"member": "Co", "r²SCAN": 73.7, "HSE06": 74.2, "PBEsol": 73.4}, {"member": "Ni", "note": "It's rough in r²SCAN and HSE06, for a reason that its own record gives.", "r²SCAN": 86.1, "HSE06": 87.1}, {"member": "Zn", "r²SCAN": 75.2, "HSE06": 75.7, "PBEsol": 74.7}, {"member": "As", "r²SCAN": 75.5, "HSE06": 75.9, "PBEsol": 74.9}, {"member": "Se", "note": "It's rough in HSE06 and PBEsol, for a reason that its own record gives.", "r²SCAN": 83.2, "HSE06": 83.5, "PBEsol": 83.7}, {"member": "Br", "note": "It's rough in HSE06 and PBEsol, for a reason that its own record gives.", "r²SCAN": 82.5, "HSE06": 83.2, "PBEsol": 81.3}, {"member": "Sr", "r²SCAN": 82.7, "HSE06": 82.6}, {"member": "Y", "note": "It's rough in r²SCAN, for a reason that its own record gives.", "r²SCAN": 83.3}, {"member": "Nb", "note": "In r²SCAN the guest has moved 0.5 Å off the site of the C that it replaces, so it isn't a plain substitution.", "r²SCAN": 82.1, "HSE06": 82.2, "PBEsol": 81.6}, {"member": "Mo", "note": "It's rough in every method, for a reason that its own record gives.", "r²SCAN": 84.8, "HSE06": 86.2, "PBEsol": 85.6}, {"member": "Ru", "note": "It's rough in r²SCAN, for a reason that its own record gives.", "r²SCAN": 79.5}, {"member": "Rh", "r²SCAN": 76.2, "HSE06": 76.8, "PBEsol": 75.8}, {"member": "Pd", "note": "It's rough in every method, for a reason that its own record gives.", "r²SCAN": 82.1, "HSE06": 82.8, "PBEsol": 83.2}, {"member": "Cd", "r²SCAN": 78.4, "HSE06": 78.9, "PBEsol": 78.4}, {"member": "In", "note": "It's rough in every method, for a reason that its own record gives.", "r²SCAN": 84.5, "HSE06": 84.8, "PBEsol": 84.2}, {"member": "Sb", "r²SCAN": 80.2, "HSE06": 80.7, "PBEsol": 79.6}, {"member": "Te", "r²SCAN": 84.7}, {"member": "I", "note": "It's rough in HSE06 and PBEsol, for a reason that its own record gives.", "r²SCAN": 84.9, "HSE06": 85.6, "PBEsol": 84.1}, {"member": "La", "r²SCAN": 84.1, "HSE06": 84.4, "PBEsol": 83.6}, {"member": "Er", "note": "It's rough in r²SCAN, for a reason that its own record gives.", "r²SCAN": 86.9}, {"member": "W", "note": "It's rough in r²SCAN and HSE06, for a reason that its own record gives.", "r²SCAN": 85.7, "HSE06": 85.6}, {"member": "Re", "r²SCAN": 82.3, "HSE06": 83.0, "PBEsol": 82.0}, {"member": "Ir", "r²SCAN": 79.1, "HSE06": 79.9, "PBEsol": 78.6}, {"member": "Pt", "note": "It's rough in every method, for a reason that its own record gives.", "r²SCAN": 84.1, "HSE06": 85.3, "PBEsol": 85.1}, {"member": "Bi", "r²SCAN": 82.2, "HSE06": 82.7, "PBEsol": 81.6}], "agreement": {"margin": 1.0, "all methods": {"on_each_member's_sign": {"agree": 36, "disagree": 0}, "on_each_pair's_order": {"agree": 532, "disagree": 4, "too_close_to_tell": 94}}, "HSE06 against r²SCAN": {"on_each_member's_sign": {"agree": 36, "disagree": 0}, "on_each_pair's_order": {"agree": 545, "disagree": 0, "too_close_to_tell": 85}, "mean_difference": 0.281, "mean_absolute_difference_as_percent_of_the_mean_size": 0.8, "mean_absolute_difference_in_changes_between_members_as_percent_of_their_mean_size": 9.1}, "PBEsol against r²SCAN": {"on_each_member's_sign": {"agree": 31, "disagree": 0}, "on_each_pair's_order": {"agree": 394, "disagree": 2, "too_close_to_tell": 69}, "mean_difference": -0.271, "mean_absolute_difference_as_percent_of_the_mean_size": 0.9, "mean_absolute_difference_in_changes_between_members_as_percent_of_their_mean_size": 10.2}}}, {"quantity": "the guest's mean stiffness against being moved alone, as a change in per cent from that of the atom that it replaces", "methods_and_checks": ["Each value is from VASP's force constants in that method, our T-matrix for one defect, and phono3py's Boltzmann equation, with our own sum over the three lowest branches. HSE06 and PBEsol take part of their force constants from r²SCAN, so the three aren't independent. Scattering by free carriers is left out, and for dopants that give them the measured added resistivity is typically four times r²SCAN's. For other impurities r²SCAN's is typically off by a factor of 1.6, either way. Both missed our pass mark of 1.5."], "members": [{"member": "H", "note": "In r²SCAN the guest has moved 0.6 Å off the site of the C that it replaces, so it isn't a plain substitution.", "r²SCAN": -62.0, "HSE06": -63.0, "PBEsol": -64.0}, {"member": "Li", "note": "It's rough in every method, for a reason that its own record gives. In r²SCAN the guest has moved 0.5 Å off the site of the C that it replaces, so it isn't a plain substitution.", "r²SCAN": -71.0, "HSE06": -71.0, "PBEsol": -69.0}, {"member": "Be", "r²SCAN": -61.0, "HSE06": -61.0, "PBEsol": -58.0}, {"member": "N", "r²SCAN": -18.0, "HSE06": -15.0, "PBEsol": -17.0}, {"member": "O", "r²SCAN": -48.0, "HSE06": -43.0, "PBEsol": -53.0}, {"member": "F", "r²SCAN": -77.0, "HSE06": -75.0, "PBEsol": -83.0}, {"member": "Na", "note": "It's rough in every method, for a reason that its own record gives.", "r²SCAN": -63.0, "HSE06": -65.0, "PBEsol": -64.0}, {"member": "Mg", "r²SCAN": -48.0, "HSE06": -50.0, "PBEsol": -48.0}, {"member": "Al", "note": "It's rough in every method, for a reason that its own record gives.", "r²SCAN": -26.0, "HSE06": -31.0, "PBEsol": -27.0}, {"member": "S", "note": "It's rough in HSE06 and PBEsol, for a reason that its own record gives.", "r²SCAN": -1.0, "HSE06": -3.0, "PBEsol": -6.0}, {"member": "Cl", "note": "It's rough in PBEsol, for a reason that its own record gives.", "r²SCAN": -25.0, "HSE06": -23.0, "PBEsol": -30.0}, {"member": "K", "r²SCAN": -54.0, "HSE06": -56.0}, {"member": "Sc", "note": "It's rough in r²SCAN and HSE06, for a reason that its own record gives.", "r²SCAN": -23.0, "HSE06": -24.0}, {"member": "V", "note": "In r²SCAN the guest has moved 0.5 Å off the site of the C that it replaces, so it isn't a plain substitution.", "r²SCAN": 4.0, "HSE06": 1.0, "PBEsol": 4.0}, {"member": "Cr", "note": "It's rough in r²SCAN, for a reason that its own record gives.", "r²SCAN": -23.0}, {"member": "Mn", "r²SCAN": -20.0, "HSE06": -27.0, "PBEsol": -23.0}, {"member": "Fe", "r²SCAN": -20.0}, {"member": "Co", "r²SCAN": -12.0, "HSE06": -17.0, "PBEsol": -14.0}, {"member": "Ni", "note": "It's rough in r²SCAN and HSE06, for a reason that its own record gives.", "r²SCAN": -28.0, "HSE06": -33.0}, {"member": "Zn", "r²SCAN": -36.0, "HSE06": -39.0, "PBEsol": -34.0}, {"member": "As", "r²SCAN": 24.0, "HSE06": 20.0, "PBEsol": 21.0}, {"member": "Se", "note": "It's rough in HSE06 and PBEsol, for a reason that its own record gives.", "r²SCAN": -4.0, "HSE06": -4.0, "PBEsol": -12.0}, {"member": "Br", "note": "It's rough in HSE06 and PBEsol, for a reason that its own record gives.", "r²SCAN": -22.0, "HSE06": -20.0, "PBEsol": -29.0}, {"member": "Sr", "r²SCAN": -33.0, "HSE06": -36.0}, {"member": "Y", "note": "It's rough in r²SCAN, for a reason that its own record gives.", "r²SCAN": -24.0}, {"member": "Nb", "note": "In r²SCAN the guest has moved 0.5 Å off the site of the C that it replaces, so it isn't a plain substitution.", "r²SCAN": 23.0, "HSE06": 20.0, "PBEsol": 23.0}, {"member": "Mo", "note": "It's rough in every method, for a reason that its own record gives.", "r²SCAN": -11.0, "HSE06": -17.0, "PBEsol": -12.0}, {"member": "Ru", "note": "It's rough in r²SCAN, for a reason that its own record gives.", "r²SCAN": -5.0}, {"member": "Rh", "r²SCAN": -2.0, "HSE06": -7.0, "PBEsol": -4.0}, {"member": "Pd", "note": "It's rough in every method, for a reason that its own record gives.", "r²SCAN": -14.0, "HSE06": -18.0, "PBEsol": -15.0}, {"member": "Cd", "r²SCAN": -21.0, "HSE06": -23.0, "PBEsol": -20.0}, {"member": "In", "note": "It's rough in every method, for a reason that its own record gives.", "r²SCAN": -16.0, "HSE06": -19.0, "PBEsol": -16.0}, {"member": "Sb", "r²SCAN": 31.0, "HSE06": 27.0, "PBEsol": 28.0}, {"member": "Te", "r²SCAN": 16.0}, {"member": "I", "note": "It's rough in HSE06 and PBEsol, for a reason that its own record gives.", "r²SCAN": 8.0, "HSE06": 6.0, "PBEsol": 1.0}, {"member": "La", "r²SCAN": 4.0, "HSE06": 3.0, "PBEsol": 0.0}, {"member": "Er", "note": "It's rough in r²SCAN, for a reason that its own record gives.", "r²SCAN": -2.0}, {"member": "W", "note": "It's rough in r²SCAN and HSE06, for a reason that its own record gives.", "r²SCAN": 8.0, "HSE06": 3.0}, {"member": "Re", "r²SCAN": 14.0, "HSE06": 7.0, "PBEsol": 11.0}, {"member": "Ir", "r²SCAN": 21.0, "HSE06": 14.0, "PBEsol": 18.0}, {"member": "Pt", "note": "It's rough in every method, for a reason that its own record gives.", "r²SCAN": 3.0, "HSE06": -1.0, "PBEsol": 2.0}, {"member": "Bi", "r²SCAN": 23.0, "HSE06": 21.0, "PBEsol": 23.0}], "agreement": {"margin": 2.0, "all methods": {"on_each_member's_sign": {"agree": 30, "disagree": 0, "too_close_to_tell": 6}, "on_each_pair's_order": {"agree": 579, "disagree": 9, "too_close_to_tell": 42}}, "HSE06 against r²SCAN": {"on_each_member's_sign": {"agree": 32, "disagree": 0, "too_close_to_tell": 4}, "on_each_pair's_order": {"agree": 586, "disagree": 3, "too_close_to_tell": 41}, "mean_difference": -2.39, "mean_absolute_difference_as_percent_of_the_mean_size": 11.9, "mean_absolute_difference_in_changes_between_members_as_percent_of_their_mean_size": 9.6}, "PBEsol against r²SCAN": {"on_each_member's_sign": {"agree": 26, "disagree": 0, "too_close_to_tell": 5}, "on_each_pair's_order": {"agree": 433, "disagree": 1, "too_close_to_tell": 31}, "mean_difference": -2.06, "mean_absolute_difference_as_percent_of_the_mean_size": 10.1, "mean_absolute_difference_in_changes_between_members_as_percent_of_their_mean_size": 9.3}}}]}